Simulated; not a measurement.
{"formula": "Hg", "space_group": "P6/mmm", "property": "electric field gradients and quadrupole couplings", "method": {"name": "r²SCAN", "program": "dft", "known_error": "In our tests on 74 crystals, 83 quadrupole couplings of various elements lay typically 10% from the measured ones, and within 25% four times in five, though small ones can be far off."}, "notes": ["Spin–orbit coupling is left out, which can move the gradients at and beside Hg. In our tests it moved some heavy elements' by next to nothing, and Bi's in Bi₂Se₃ by over half."], "values": {"sites": null}, "structure": {"cell": {"a": 5.439, "c": 3.169}, "sites": [["Hg", "1a", 0, 0, 0], ["Hg", "2d", "1/3", "2/3", 0.5]], "relaxed_in": "r²SCAN", "starting_structure": "a calculated one from the Materials Project"}, "ground_state": {"method": "r²SCAN", "program": "dft", "energy_above_hull_meV_per_atom": 0, "magnetic_order": "none"}, "notes_on_the_results": {"notes": ["The gradients are for atoms at rest. Vzz is the tensor's principal value of largest size, in 10²¹ V/m², and η its asymmetry. C_Q is the size of eQVzz/h, for ²⁰¹Hg, which has spin 3/2 and Q = +387 mb (Stone, IAEA, INDC(NDS)-0833, 2021). A site's number counts its element's sites in the structure's order. None is given as a value, since a gradient at Hg didn't settle.", "At Hg1, Vzz = −7.14 along c (towards a neighbouring Hg) and η = 0, so ²⁰¹Hg has C_Q = 66.8 MHz and its NQR line at 33.4 MHz.", "The gradient at Hg2 didn't settle, since its Vzz of about −0.07 changes by 0.18 on a coarser mesh of k-points."]}, "run_times": {"this_property": ["r²SCAN single point with electric field gradients (3 atoms, 15,435 k-points, 800 eV cutoff): 14 s on 16 vCPUs (AMD EPYC).", "r²SCAN single point with electric field gradients (3 atoms, 5,850 k-points, 800 eV cutoff): 19 s on 4 vCPUs (AMD EPYC).", "Together these used 5.0 vCPU-minutes."]}}